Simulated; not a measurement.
{"formula": "ScPSe", "space_group": "P4/nmm", "property": "plasma frequency and Fermi velocity", "method": {"name": "r²SCAN", "program": "The DFT code and BoltzTraP2 26.3.1", "known_error": "In our tests on 28 metals, its plasma frequencies missed the measured ones by 13% in the median and were mostly too high, most of all in the magnets Fe and FeSn, at 1.7 and 2.6 times the measured."}, "notes": ["The sums over the Fermi surface are at 300 K, without spin–orbit coupling. The plasma frequency is Drude's, unscreened. All electrons are taken to have one mean free path λ, which isn't calculated. Correlations that make electrons heavier are left out."], "caution": "Some of these results are doubtful; see the notes after them.", "structure": {"origin_choice": 2, "cell": {"a": 3.599, "c": 8.457}, "sites": [["Sc", "2c", 0.25, 0.25, 0.2593], ["P", "2a", 0.75, 0.25, 0], ["Se", "2c", 0.25, 0.25, 0.6297]], "relaxed_in": "r²SCAN", "starting_structure": "a calculated one from the Alexandria database"}, "values": {"plasma_frequency_eV": 4.53, "rms_fermi_velocity_1e5_m_per_s": 6.35, "resistivity_times_mean_free_path_1e-16_ohm_m2": 21.6, "lowest_plasma_frequency_eV": 1.24, "highest_plasma_frequency_eV": 5.48, "resistivity_times_mean_free_path_along_best_axis_1e-16_ohm_m2": 15.5, "resistivity_times_mean_free_path_along_worst_axis_1e-16_ohm_m2": 99.3}, "ground_state": {"method": "r²SCAN", "program": "dft", "energy_above_hull_meV_per_atom": 83, "magnetic_order": "none"}, "notes_on_the_results": {"notes": ["The plasma frequency is 5.48 eV in the ab plane and 1.24 along c, with a root mean square of 4.53. On their own k-mesh, these sums have 0.36 states per eV and atom at the Fermi level.", "The resistivity times λ is 15.5 × 10⁻¹⁶ Ω m² in the ab plane and 99.3 along c, with a harmonic mean of 21.6.", "A check of the slopes at some points suggests that the interpolation makes the plasma frequency about 5% too low."]}, "run_times": {"this_property": ["r²SCAN single point with band energies, 8 runs (6 atoms, 384 k-points): from 9 s (bands at 75 k-points) to 36 s (bands at 320 k-points) on 4 vCPUs, summing to 2.8 min.", "r²SCAN single point with band energies, 13 runs (6 atoms, 384 k-points): from 6 s (bands at 1,444 k-points) to 46 s (bands at 2,673 k-points) on 16 vCPUs, summing to 4.5 min.", "BoltzTraP2, band interpolation and Boltzmann transport, 5 runs (6 atoms): from 8 s (4 bands, 75 irreducible k-points) to 68 s (5 bands, 2,888 irreducible k-points) on 4 vCPUs (Intel Xeon), summing to 1.9 min.", "BoltzTraP2, band interpolation and Boltzmann transport, 2 runs (6 atoms, 5 bands): 5.4 min (8,019 irreducible k-points) and 26 min (16,269 irreducible k-points) on 32 vCPUs.", "Together these used 18 vCPU-hours."]}}